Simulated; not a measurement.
{"step": "SiBr3CH3* → SiBr2CH3* + Br*", "face": "Mo₃Si(110)", "about": "Part of a network of reactions for the thermal atomic layer deposition of Mo3Si on itself. The slab was cut from the crystal at rev-vdW-DF2's lattice (a = 4.891 Å), and is 6.7 Å thick, with its lowest 44% of atoms held and Si outermost. In rev-vdW-DF2 it had the lowest surface energy of 15 endings of 5 low-index faces that aren't polar, each in its smallest cell, at chemical potentials midway between those of the film's equilibria with its two neighbouring solids. In rev-vdW-DF2's tests of this slab with Cl, CO and an adatom, a finer k-mesh than the energies' moved an energy of adsorption by up to 0.008 eV (0.5%), a wider cell (where the site was the same) by 0.005 eV (0.3%), and more held layers by 0.05 eV (3.1%), where the percentages are of those energies' mean size.", "method": "Plane-wave PAW DFT in our DFT code. rev-vdW-DF2 made the structures and vibrations, from starts that learned potentials proposed, and r²SCAN+rVV10, optB88-vdW and RPBE are single points on those structures. optB88-vdW is close kin to rev-vdW-DF2, so their agreement shows little, and RPBE has no dispersion, so it binds large fragments too weakly. A star marks what is adsorbed. Each fragment is alone in its cell on a clean face, where a film that grows is crowded and rough. Energies are electronic, with no zero-point energy unless they say so. The slab is Mo48Si24, with its lowest 32 atoms held, in a cell of 1.35 nm² by 25 Å, with a dipole correction. Its k-mesh is 2×2 shifted for structures and 3×3 shifted for energies, which are extrapolated from a Gaussian smearing of 0.2 eV. Each energy had a search for lower electronic states. rev-vdW-DF2's also tested for a magnet, and the other methods have spin only where it found one. Wavenumbers are with the slab held still, so by the reduced mass the stretch of a bond to one of its atoms is too low, by up to about half where that atom is much the lighter. Reactants and products are each at their lowest found, and apart, from runs that aren't among those timed here. For a metal complex that any cycle doses, a whole silane, H2, O2, O3 and N2O, that is only among the forms in which it lands from the gas. Free molecules and solids were relaxed in rev-vdW-DF2 too, in cells and meshes of their own, and each method has one cutoff for them and the slab. Atoms count as bonded within 1.22 times the sum of their covalent radii plus 0.1 Å, and hollows of different stacking aren't told apart.", "search": "The learned potential PET-MAD began 18 scans and 40 guesses with the bonds half made, and refined the lowest, which it also tried at 24 other places. Another learned potential climbed from 32 copies of the lowest tops. DFT tried 2 of the lowest paths, and a lower one may exist. Moves between sites and conformers are taken to be faster than the step. One calculator jumped between all these structures, which is the likely cause of any warning on its trajectory's energy.", "known_errors": ["Against 15 barriers of small molecules on Ru, Rh, Ir and NiAl, derived from measurements (three are those of functionals that match molecular beams, one of them RPBE), the mean absolute error was 0.41 eV (46% of the mean size) in rev-vdW-DF2, 0.50 (55%) in r²SCAN+rVV10, 0.35 (39%) in optB88-vdW and 0.16 (18%) in RPBE. On average rev-vdW-DF2 put the 7 from the gas 0.56 eV (77%) too low, the 5 splittings on the surface 0.29 eV (31%) too low and the 3 recombinations 0.28 eV (22%) too high. In rev-vdW-DF2, 29 differences between them of over 0.2 eV (0.87 on average) were 58% off, and 86% had the right sign. So rev-vdW-DF2 missed our pass mark (0.2 eV and 25%, with differences under 50% off and 85% right in sign). RPBE met it. Trends between faces are barely tested. No measured case had a halogen, a precursor or a large ligand, or was on Mo or a silicide.", "A random 162 steps were searched again on PET-MAD alone, about three times as hard and from another seed. In rev-vdW-DF2 its top was over 0.1 eV lower (about 14% of a typical barrier) in 24, and that much higher in 11. Only 10 of the lower ones were converged saddles that lead to the products, and those were at most 0.5 eV lower.", "As a test of the program alone, VASP made r²SCAN+rVV10 single points on the same structures for 1099 steps of smaller fragments without spin. Its barriers differed from our DFT code's by a mean 0.004 eV (0.6% of their mean size), and by at most 0.03."], "outcome": "The top is a saddle that was converged on DFT's forces, with a negative curvature along its mode. DFT relaxations from its two sides gave the structures before and after it. Those could stop at 0.05 eV/Å, so either may be a shelf and no true minimum. It's the highest point of a path of several stages, not all of which DFT followed. The reactants are still whole on both sides of this saddle, so it only changes how they're bound. A further search went on from there towards the products, and its top lies 0.71 eV lower in rev-vdW-DF2.", "top_above_the_reactants_eV": {"rev-vdW-DF2": 0.18, "r²SCAN+rVV10": 0.27, "optB88-vdW": 0.2, "RPBE": 0.38, "range": "0.20 eV, 78% of their mean size (0.09 eV without RPBE)"}, "top_above_the_free_molecule_eV": {"rev-vdW-DF2": -0.47, "r²SCAN+rVV10": -0.42, "optB88-vdW": -0.52, "RPBE": 0.74, "range": "1.26 eV, 234% of their mean size (0.10 eV without RPBE)", "signs": "differ, but only by RPBE's"}, "reaction_energy_eV": {"rev-vdW-DF2": -1.31, "r²SCAN+rVV10": -1.17, "optB88-vdW": -1.26, "RPBE": -0.98, "range": "0.33 eV, 28% of their mean size (0.14 eV without RPBE)", "signs": "agree"}, "rates": {"about": "By transition-state theory, at kT/h over the highest in free energy of the top and the two sides, with no tunnelling, diffusion or count of equivalent paths. Where two fragments meet, a constant is per site, and is to be multiplied by both coverages. The adsorbate's atoms vibrate harmonically on a rigid slab, with imaginary modes and those under 50 cm⁻¹ raised to that, which understates the entropy of what is loosely bound.", "°C": [200, 300, 400], "forward": {"rev-vdW-DF2_zero_point_change_to_the_top_eV": -0.01, "rev-vdW-DF2_prefactor_over_the_top_at_300_°C_per_s": "1.9e+12", "log10_rate_constant_per_s": {"rev-vdW-DF2": [10.4, 10.8, 11.0], "r²SCAN+rVV10": [9.5, 10.0, 10.3], "optB88-vdW": [10.2, 10.6, 10.8], "RPBE": [8.3, 9.0, 9.5], "range": [2.1, 1.8, 1.5], "range_without_RPBE": [0.9, 0.8, 0.7]}}, "backward": {"rev-vdW-DF2_zero_point_change_to_the_top_eV": 0.02, "rev-vdW-DF2_prefactor_over_the_top_at_300_°C_per_s": "1.6e+12", "log10_rate_constant_per_s": {"rev-vdW-DF2": [-3.9, -1.1, 0.9], "r²SCAN+rVV10": [-3.3, -0.6, 1.3], "optB88-vdW": [-3.6, -0.8, 1.1], "RPBE": [-2.4, 0.1, 1.9], "range": [1.5, 1.2, 1.0], "range_without_RPBE": [0.6, 0.5, 0.4]}}, "from_the_gas": {"about": "Of an ideal gas that is trapped at every collision, and then either leaves or takes this step, on 15 sites a nm².", "collisions_per_site_and_s_at_10_Pa": [4800.0, 4400.0, 4000.0], "log10_chance_per_collision": {"rev-vdW-DF2": [-0.3, -0.8, -1.2], "r²SCAN+rVV10": [-0.7, -1.2, -1.6], "optB88-vdW": [-0.1, -0.5, -0.9], "RPBE": [-13.0, -11.4, -10.3], "range": [12.9, 10.9, 9.4], "range_without_RPBE": [0.6, 0.7, 0.7]}}}, "in_rev-vdW-DF2": {"apart": {"SiBr3CH3*": "Br to 1 Mo (×2)", "Br*": "Br to 1 Mo and 1 Si", "SiBr2CH3*": "Si to 1 Mo; Br to 1 Mo (×2)"}, "along_the_path": {"before": {"eV_against_the_top_on_the_structures_mesh": -0.16, "parting_Si5–Br7_Å": 2.26, "bonded": "Br to 1 Mo (×2)"}, "top": {"eV_against_the_top_on_the_structures_mesh": 0.0, "parting_Si5–Br7_Å": 2.36, "bonded": "Br to 1 Mo (×2)"}, "after": {"eV_against_the_top_on_the_structures_mesh": -1.2, "parting_Si5–Br7_Å": 2.55, "bonded": "Si to 1 Si; Br to 1 Mo (×3)"}}, "at_the_top": {"bonds_to_the_slab_Å": {"Br6–Mo(s)": [2.9], "Br7–Mo(s)": [2.77]}, "own_bonds_Å": {"C1–H2": 1.1, "C1–H3": 1.1, "C1–H4": 1.1, "C1–Si5": 1.87, "Si5–Br6": 2.3, "Si5–Br7": 2.36, "Si5–Br8": 2.27}, "bader_charge_e": -0.18, "bader_charges_e": {"C1": -0.71, "H2": 0.04, "H3": 0.03, "H4": 0.03, "Si5": 2.2, "Br6": -0.6, "Br7": -0.55, "Br8": -0.62}, "work_function_eV": {"clean": 4.7, "with_it": 4.16}, "d_band_centre_of_the_bonded_atoms_when_clean_eV": -0.28, "largest_move_of_a_slab_atom_Å": 0.09, "wavenumbers_cm-1": "84i 20 41 46 55 67 85 90 114 167 186 199 213 355 396 679 772 791 1234 1398 1399 2946 3033 3040", "structure_Å": "C1 0.00 0.00 4.84; H2 0.46 -0.84 5.38; H3 0.37 0.94 5.28; H4 -1.09 -0.04 4.96; Si5 0.46 -0.08 3.03; Br6 -0.44 -2.09 2.37; Br7 -0.89 1.68 2.20; Br8 2.73 -0.12 3.08; Mo(s) -0.26 -1.80 -0.50; Mo(s) -1.11 1.25 -0.52"}}, "notes": ["SiBr3CH3* is taken as it lands from the gas, with no full bond from its Si to the slab. A form with one may be much lower, and may be the one in which it lands on another face.", "In RPBE the reactant lies above the free molecule at this structure, so that method's rates here mean little."], "run_times": ["a search for a fragment's poses with the learned potential PET-MAD (80 atoms): 612 s on 16 vCPUs (AMD EPYC).", "a search for a step's saddles with the learned potential PET-MAD, 2 runs (80 atoms): 1,004 to 1,786 s each on 16 vCPUs (AMD EPYC).", "rev-vdW-DF2 search for a saddle and its ends in our DFT code, with the learned potential PET-MAD choosing the steps, 3 runs (80 atoms): 820 to 1,471 s each on 16 vCPUs (AMD EPYC).", "rev-vdW-DF2 relaxation of a slab in our DFT code (72 atoms): 31 s on 16 vCPUs (AMD EPYC).", "rev-vdW-DF2 single point on a slab in our DFT code, with a search for lower electronic states, 3 runs (72 to 80 atoms): 15 to 636 s each on 16 vCPUs (AMD EPYC).", "r²SCAN+rVV10 single point on a slab in our DFT code, with a search for lower electronic states, 2 runs (72 to 80 atoms): 108 to 218 s each on 16 vCPUs (AMD EPYC, Intel Xeon).", "optB88-vdW single point on a slab in our DFT code, with a search for lower electronic states, 2 runs (72 to 80 atoms): 43 to 50 s each on 16 vCPUs (AMD EPYC).", "RPBE single point on a slab in our DFT code, with a search for lower electronic states, 2 runs (72 to 80 atoms): 35 to 58 s each on 16 vCPUs (AMD EPYC).", "searches for saddles and their ends with a learned potential, and not DFT (80 atoms): 35 s on one shared H100.", "rev-vdW-DF2 force constants of an adsorbate by finite differences in our DFT code, 2 runs (80 atoms): 517 to 667 s each on 16 vCPUs (AMD EPYC)."]}